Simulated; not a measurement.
{"formula": "Y4CTe2Se", "space_group": "P2/m", "property": "Bader charges", "method": {"name": "r²SCAN, with Bader's analysis of the density", "program": "our DFT code", "known_error": "In our tests on over 100 crystals, our DFT code's and VASP's mean charges of an element differed by 0.01 e in the median, and by about 0.3 e at most, in perchlorates, where our DFT code's match a calculation with all the electrons."}, "notes": ["Sites are numbered by element in the order of the structure's list, and are given only where an element's atoms differ by 0.05 e or more.", "A Bader charge is not an oxidation state: in a salt it's usually smaller, and in an alloy it also counts how the atoms share the space.", "Our own script averages the atoms' charges, and gives any maximum of the density on a bond between two like atoms of a non-metal or metalloid to those atoms.", "Electrons between the atoms, as in an electride, count as an atom's unless the density has a maximum there.", "The values leave out spin–orbit coupling."], "values": {"mean_charges_e": {"Y": 1.72, "C": -2.45, "Te": -1.41, "Se": -1.6}, "charges_of_unlike_sites_e": {"Te1": -1.46, "Te2": -1.37}, "mean_basin_volumes_Å3": {"Y": 16.1, "C": 23.6, "Te": 39.2, "Se": 31.1}}, "structure": {"cell": {"a": 7.086, "b": 4.004, "c": 7.328, "beta": 108.3}, "sites": [["Y", "2m", 0.2282, 0, 0.7975], ["Y", "2n", 0.204, 0.5, 0.1954], ["C", "1a", 0, 0, 0], ["Te", "1f", 0, 0.5, 0.5], ["Te", "1g", 0.5, 0, 0.5], ["Se", "1e", 0.5, 0.5, 0]], "relaxed_in": "r²SCAN", "starting_structure": "a calculated one from the Alexandria database"}, "ground_state": {"method": "r²SCAN", "program": "our DFT code", "energy_above_hull_meV_per_atom": 14, "magnetic_order": "none"}, "run_times": {"this_property": ["Our DFT code, r²SCAN single point with Bader charges (8 atoms, 420 k-points): 12 s on 16 vCPUs (AMD EPYC)."]}}